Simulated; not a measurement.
{"formula": "Li2PaWO6", "space_group": "P-1", "property": "plasma frequency and Fermi velocity", "method": {"name": "r²SCAN", "program": "The DFT code and BoltzTraP2 26.3.1", "known_error": "In our tests on 28 metals, its plasma frequencies missed the measured ones by 13% in the median and were mostly too high, most of all in the magnets Fe and FeSn, at 1.7 and 2.6 times the measured."}, "notes": ["BoltzTraP2 interpolated the bands from 2596 irreducible k-points. The sums over the Fermi surface are at 300 K, without spin–orbit coupling. The plasma frequency is Drude's, unscreened. All electrons are taken to have one mean free path λ, which isn't calculated. Correlations that make electrons heavier are left out.", "In reality an actinide's 5f bands are much changed by spin–orbit coupling and by correlation, which are left out, so these figures are only a rough guide wherever those bands reach the Fermi level.", "These are the figures of the magnetic order that is given, and can change much with that order.", "The remaining notes are on the crystal's structure and ground state.", "Few compounds of Pa have been made, so a missing competing phase is likelier than usual.", "Without a U, r²SCAN can turn an insulating oxide or halide with moments into a metal.", "The magnetic orders were compared without spin–orbit coupling, which is strong on W, and can change which is lowest.", "r²SCAN can give a metal moments that are too large, or that the real one lacks, and can choose the wrong order."], "caution": "Some of these results are doubtful; see the notes after them.", "values": {"plasma_frequency_eV": 0.24, "rms_fermi_velocity_1e5_m_per_s": 0.88, "resistivity_times_mean_free_path_1e-16_ohm_m2": 791, "lowest_plasma_frequency_eV": 0.19, "highest_plasma_frequency_eV": 0.28, "resistivity_times_mean_free_path_along_best_axis_1e-16_ohm_m2": 583, "resistivity_times_mean_free_path_along_worst_axis_1e-16_ohm_m2": null, "spin_polarisation_of_current_percent": 100}, "structure": {"cell": {"a": 5.155, "b": 5.185, "c": 5.842, "alpha": 64.39, "beta": 63.99, "gamma": 60.32}, "sites": [["Li", "2i", 0.2102, 0.197, 0.3852], ["Pa", "1a", 0, 0, 0], ["W", "1h", 0.5, 0.5, 0.5], ["O", "2i", 0.1232, 0.7597, 0.7217], ["O", "2i", 0.2616, 0.5902, 0.2812], ["O", "2i", 0.3924, 0.1297, 0.7259]], "relaxed_in": "r²SCAN", "starting_structure": "a calculated one from the Alexandria database"}, "ground_state": {"method": "r²SCAN", "program": "dft", "energy_above_hull_meV_per_atom": 103, "magnetic_order": "ferromagnetic"}, "notes_on_the_results": {"notes": ["The plasma frequency is 0.28 eV at 20° from the normal to the ab plane, 0.24 at 8° from [111] and 0.19 at 12° from [1−10], with a root mean square of 0.24.", "The resistivity times λ is 583 × 10⁻¹⁶ Ω m² at 19° from the normal to the ab plane, 797 at 9° from [111] and 1200 at 12° from [1−10], with a harmonic mean of 791. A product of over 999 isn't given as a value, since it is only rough, and the k-mesh's noise can make it far too low.", "The mean plasma frequency is 0.24 eV for the majority spin and 0.00 eV for the minority spin, which add in squares. In these sums the two spins have 0.03 and 0.00 states per eV and atom. With one relaxation time, the current's spin polarisation is 100%, in favour of the majority spin.", "A plasma frequency under 0.2 eV may be mostly the k-mesh's noise.", "In this method it has few carriers, whose number rests on a slight overlap of the bands, so these figures are only rough."]}, "run_times": {"this_property": ["r²SCAN single point with band energies, 6 runs (10 atoms, 1,152 k-points, spin-polarised): from 25 s (bands at 320 k-points) to 96 s (bands at 930 k-points) on 16 vCPUs, summing to 5.7 min.", "BoltzTraP2, band interpolation and Boltzmann transport, 3 runs (10 atoms, 5 bands): from 4 s (325 irreducible k-points) to 40 s (2,596 irreducible k-points) on 4 vCPUs (AMD EPYC), summing to 50 s.", "Together these used 94 vCPU-minutes."]}}